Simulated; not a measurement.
{"formula": "ScNiCu2", "space_group": "I-4m2", "property": "plasma frequency and Fermi velocity", "method": {"name": "r²SCAN", "program": "The DFT code and BoltzTraP2 26.3.1", "known_error": "In our tests on 28 metals, its plasma frequencies missed the measured ones by 13% in the median and were mostly too high, most of all in the magnets Fe and FeSn, at 1.7 and 2.6 times the measured."}, "notes": ["BoltzTraP2 interpolated the bands from 330 irreducible k-points. The sums over the Fermi surface are at 300 K, without spin–orbit coupling. The plasma frequency is Drude's, unscreened. All electrons are taken to have one mean free path λ, which isn't calculated. Correlations that make electrons heavier are left out."], "caution": "The crystal's structure or ground state is in some doubt; see the notes after the results.", "values": {"plasma_frequency_eV": 4.47, "rms_fermi_velocity_1e5_m_per_s": 5.06, "resistivity_times_mean_free_path_1e-16_ohm_m2": 13.5}, "structure": {"cell": {"a": 3.737, "c": 7.596}, "sites": [["Sc", "2a", 0, 0, 0], ["Ni", "2c", 0, 0.5, 0.25], ["Cu", "2b", 0, 0, 0.5], ["Cu", "2d", 0, 0.5, 0.75]], "relaxed_in": "r²SCAN", "starting_structure": "a calculated one from the Alexandria database"}, "ground_state": {"method": "r²SCAN", "program": "dft", "energy_above_hull_meV_per_atom": 88, "magnetic_order": "none"}, "notes_on_the_results": {"notes": ["On their own k-mesh, these sums have 0.40 states per eV and atom at the Fermi level.", "The resistivity times λ is 14.0 × 10⁻¹⁶ Ω m² in the ab plane and 12.5 along c, with a harmonic mean of 13.5.", "The remaining notes are on the crystal's structure and ground state.", "Another structure of this formula, one from Alexandria in space group I4/mmm, lies 30 meV per atom below the crystal."]}, "run_times": {"this_property": ["r²SCAN single point with band energies, 3 runs (4 atoms, 864 k-points): from 13 s (bands at 330 k-points) to 19 s (bands at 153 k-points) on 4 vCPUs (Intel Xeon), summing to 48 s.", "BoltzTraP2, band interpolation and Boltzmann transport, 2 runs (4 atoms, 3 bands): 7 s (153 irreducible k-points) and 9 s (330 irreducible k-points) on 4 vCPUs (Intel Xeon).", "Together these used 4.3 vCPU-minutes."]}}